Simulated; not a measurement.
{"formula": "Sr3Ga2O6", "space_group": "I4/mmm", "property": "dielectric response", "method": {"name": "r²SCAN perturbation theory, at 0 K", "program": "dft", "known_error": "In our tests against measurements, in r²SCAN, electronic permittivities of main-group and closed-shell compounds were typically 4% too high (65 crystals), and static ones under 20 were 4% off (85, mostly measured at room temperature)."}, "notes": ["The indices and the reflectance, at normal incidence, hold well below the gap and above the vibrations, and the polarisability is by Clausius and Mossotti's relation. A single permittivity is a mean over directions, and the single index and the reflectance follow from the mean electronic permittivity. The principal indices are listed lowest first, and the birefringence is their spread.", "Tensors have x along a and y in the plane of a and b, and a Born tensor is that of the atom at its site's listed position, with a row for each direction of the field. An element's sites are numbered in the structure's order.", "The listed frequencies are harmonic, at Γ and transverse, with each degenerate set given once. Stability away from Γ wasn't calculated.", "The remaining notes are on the crystal's structure and ground state.", "The gap in r²SCAN is typically 20 to 30% too narrow, by our tests."], "structure": {"cell": {"a": 3.851, "c": 20.17}, "sites": [["Sr", "2a", 0, 0, 0], ["Sr", "4e", 0, 0, 0.1817], ["Ga", "4e", 0, 0, 0.3961], ["O", "4e", 0, 0, 0.3037], ["O", "8g", 0, 0.5, 0.0845]], "relaxed_in": "r²SCAN", "starting_structure": "a calculated one from the Open Quantum Materials Database"}, "values": {"static_permittivity": 15.3, "electronic_permittivity": 3.8, "ionic_permittivity": 11.5, "refractive_index": 1.95, "principal_refractive_indices": [1.895, 1.974, 1.974], "birefringence": 0.079, "reflectance_below_the_gap": 0.103, "electronic_polarisability_Å3_per_formula_unit": 17.2, "static_permittivity_tensor": [[17.4, 0, 0], [0, 17.4, 0], [0, 0, 11.2]], "electronic_permittivity_tensor": [[3.9, 0, 0], [0, 3.9, 0], [0, 0, 3.59]], "born_charges_e": [{"site": "Sr1", "mean": 2.47, "tensor": [[2.13, 0, 0], [0, 2.13, 0], [0, 0, 3.14]]}, {"site": "Sr2", "mean": 2.42, "tensor": [[2.35, 0, 0], [0, 2.35, 0], [0, 0, 2.57]]}, {"site": "Ga", "mean": 3.02, "tensor": [[3.54, 0, 0], [0, 3.54, 0], [0, 0, 1.98]]}, {"site": "O1", "mean": -2.18, "tensor": [[-1.99, 0, 0], [0, -1.99, 0], [0, 0, -2.55]]}, {"site": "O2", "mean": -2.25, "tensor": [[-3.04, 0, 0], [0, -1.91, 0], [0, 0, -1.79]]}], "infrared_active_frequencies_cm-1": [116, 172, 176, 212, 228, 301, 371, 550, 638], "permittivity_that_each_adds": [1.16, 2.26, 1.35, 0.28, 2.32, 2.85, 0.76, 0.39, 0.15], "other_optical_frequencies_cm-1": [86, 157, 170, 191, 213, 250, 268, 309, 460, 549, 652], "highest_polar_longitudinal_frequency_cm-1": 696}, "ground_state": {"method": "r²SCAN", "program": "dft", "energy_above_hull_meV_per_atom": 16, "magnetic_order": "none"}, "notes_on_the_results": {"notes": ["Of the 11.5 that the ions add to the mean permittivity, 2.85 comes from the vibration at 301 cm⁻¹ (kinetic energy 83% O and 13% Ga), 2.32 from that at 228 cm⁻¹ (72% O and 26% Ga) and 2.26 from that at 172 cm⁻¹ (46% Sr, 28% Ga and 25% O). The lowest vibration that adds 0.1 or more is at 116 cm⁻¹ (95% Sr), and adds 1.16. The polar vibrations' mean frequency, weighted by what each adds and taken over inverse squares, is 198 cm⁻¹.", "The lowest optical vibration's kinetic energy is 59% Sr, 31% Ga and 10% O, and the highest one's 88% O and 12% Ga.", "The structure's symmetry forbids piezoelectricity."]}, "run_times": {"this_property": ["r²SCAN DFPT Γ-point phonons, permittivity and Born charges with their ground state (11 atoms, 100 k-points, 240-point k-mesh for the field's response in a reduced basis): 3.2 min on 16 vCPUs (AMD EPYC)."]}}